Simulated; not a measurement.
{"formula": "Ta5Mo", "space_group": "C2/m", "property": "Bader charges", "method": {"name": "r²SCAN, with Bader's analysis of the density", "program": "our DFT code", "known_error": "In our tests on over 100 crystals, our DFT code's and VASP's mean charges of an element differed by 0.01 e in the median, and by about 0.3 e at most, in perchlorates, where our DFT code's match a calculation with all the electrons."}, "notes": ["Sites are numbered by element in the order of the structure's list, and are given only where an element's atoms differ by 0.05 e or more.", "A Bader charge is not an oxidation state: in a salt it's usually smaller, and in an alloy it also counts how the atoms share the space.", "Our own script averages the atoms' charges, and gives any maximum of the density on a bond between two like atoms of a non-metal or metalloid to those atoms.", "Electrons between the atoms, as in an electride, count as an atom's unless the density has a maximum there.", "The values leave out spin–orbit coupling."], "structure": {"cell": {"a": 10.385, "b": 3.247, "c": 6.592, "beta": 108.29}, "sites": [["Ta", "2a", 0, 0, 0], ["Ta", "4i", 0.3347, 0, 0.1739], ["Ta", "4i", 0.3409, 0, 0.6625], ["Mo", "2c", 0, 0, 0.5]], "relaxed_in": "r²SCAN", "starting_structure": "a calculated one from the Alexandria database"}, "values": {"mean_charges_e": {"Ta": 0.12, "Mo": -0.62}, "charges_of_unlike_sites_e": {"Ta1": 0.01, "Ta2": 0.15, "Ta3": 0.15}, "mean_basin_volumes_Å3": {"Ta": 17.5, "Mo": 18.2}}, "ground_state": {"method": "r²SCAN", "program": "our DFT code", "energy_above_hull_meV_per_atom": 16, "magnetic_order": "none"}, "run_times": {"this_property": ["Our DFT code, r²SCAN single point with Bader charges (6 atoms, 972 k-points): 58 s on 4 vCPUs (AMD EPYC)."]}}